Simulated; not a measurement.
{"formula": "Rb3Ac3PuO8", "space_group": "R-3m", "property": "electric field gradients and quadrupole couplings", "method": {"name": "r²SCAN+U (U = 1 eV on Pu)", "program": "dft", "known_error": "In our tests on 74 crystals, none a known magnet or with a U, 83 quadrupole couplings lay typically 10% from the measured ones, but small ones can be far off, and in four salts with nearly degenerate d orbitals Fe's Mössbauer splittings were mostly 1.6 to 3 times too large."}, "notes": ["The gradients are for atoms at rest. Vzz is the tensor's principal value of largest size. A coupling is the size of eQVzz/h, for the isotope's tabulated quadrupole moment Q (Stone, IAEA, INDC(NDS)-0833, 2021). A site's number counts its element's sites in the structure's order.", "Spin–orbit coupling is left out, which can move the gradients at and beside Pu. In our tests it moved some heavy elements' by next to nothing, and Bi's in Bi₂Se₃ by over half.", "We haven't compared a gradient at Ac with measurement, so the known error doesn't cover it.", "The gradients are those of the magnetic state, whose order, uneven filling of the orbitals or slight distortion can give a site a gradient or an asymmetry that the structure's symmetry forbids. Where it makes a site's atoms differ, the largest is given. An NQR line leaves out the hyperfine field of that order, which would split it.", "The remaining notes are on the crystal's structure and ground state.", "r²SCAN+U can choose the wrong magnetic order, or give one to a crystal that really has none."], "caution": "The crystal's structure or ground state is in some doubt; see the notes after the results.", "structure": {"cell": {"a": 7.593, "c": 19.762}, "sites": [["Rb", "9d", 0.5, 0, 0.5], ["Ac", "9e", 0.5, 0, 0], ["Pu", "3a", 0, 0, 0], ["O", "6c", 0, 0, 0.2713], ["O", "18h", 0.1514, 0.8486, 0.056]], "relaxed_in": "r²SCAN+U (U = 1 eV on Pu)", "starting_structure": "a calculated one from the Alexandria database"}, "values": {"sites": {"Rb": {"Vzz_1e21_V_per_m2": -7.05, "asymmetry": 0.1, "Vzz_axis": "at 53° to its shortest bond (to O)", "isotope": "87Rb", "quadrupole_coupling_size_MHz": 22.8, "highest_NQR_line_MHz": 11.4}, "Ac": {"Vzz_1e21_V_per_m2": 56.5, "asymmetry": 0.38}, "Pu": {"Vzz_1e21_V_per_m2": null}, "O1": {"Vzz_1e21_V_per_m2": 1.7, "asymmetry": 0.0, "isotope": "17O", "quadrupole_coupling_size_MHz": 1.05, "highest_NQR_line_MHz": 0.316}, "O2": {"Vzz_1e21_V_per_m2": 1.9, "asymmetry": 0.36, "isotope": "17O", "quadrupole_coupling_size_MHz": 1.18, "highest_NQR_line_MHz": 0.344}}}, "ground_state": {"method": "r²SCAN+U", "program": "dft", "energy_above_hull_meV_per_atom": 37, "magnetic_order": "ferromagnetic", "kind_of_order_is_decided_in_this_method": false}, "notes_on_the_results": {"notes": ["In 10²¹ V/m², Vzz comes out as +61.7 (asymmetry 0.00) at Pu. That isn't given as a value, since the f shell may be partly filled, and this calculation can't be relied on for which of its orbitals are filled.", "Among the atoms of Rb, Vzz lies along 3 different directions.", "The remaining notes are on the crystal's structure and ground state.", "The ground state's moments on plutonium are the spins alone, without the orbital moments that spin–orbit coupling brings. The real moments on plutonium, and their order, may be quite different, or they may vanish.", "The magnetic order is undecided, since the lowest states are too close to rank with confidence. The spins lie 7.6 Å or more apart and hardly couple, so they would be paramagnetic at all but the lowest temperatures.", "The gap depends on the order: in r²SCAN+U and on the same k-points, another state, with opposed spins and no net moment, has a gap that is 0.05 eV wider.", "The electrons with a U may settle in several states, and this is the lowest that a search found in this cell."]}, "run_times": {"this_property": ["r²SCAN+U single point with electric field gradients (15 atoms, 128 k-points, spin-polarised): 26 s on 16 vCPUs (Intel Xeon)."]}}